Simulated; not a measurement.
{"material": "amorphous SiO₂/largely crystalline HfO₂ with an oxide layer of 50% Al and 50% Eu", "family": "dipole layers between amorphous silica and largely crystalline hafnia", "design": {"dopant": "Eu", "codopant": "Al", "share": 50}, "added_cations_1e14_per_cm2": {"Al": 3.63, "Eu": 3.63}, "method": "Learned potentials made this structure. NEP89 quenched the two films, and PET-MAD relaxed them, and then, with every mass set to 25 u, melted the middle of the stack at 5000 K, held it at 3200 K for 4.5 ps, cooled it to 1400 K in 9 ps and then to 100 K, and relaxed it. r²SCAN in VASP at 420 eV (PAW, Γ point, dipole correction) then relaxed it for up to 12 steps, towards 0.12 eV/Å. Atoms tagged 0 stayed where the potentials put them, and those tagged 2 moved as one body. A threshold shift is the vacuum step of a blank, which is the same stack with a layer of HfO₂, less this stack's. The learned potential is poor for open 4f shells, so it melted Y in place of Eu, and only the DFT relaxation tells the two apart. There Eu is trivalent, with its 4f electrons held in the core, so their levels are left out of the gap. Our DFT code has no PAW file of Eu, Gd or Yb with 4f in the core, so VASP calculated these cells. The undoped ones are our DFT code's.", "check_against_measurements": "This method missed its check: for six elements, differences between mean shifts were 0.32 V off, where 0.25 was allowed and predicting no change gives 0.44. That supports a large change's direction, and not its size. The other quantities are unchecked. Measured with Al alone, in other stacks: +40 mV for each 10¹⁴/cm² (Suarez-Segovia et al., IEEE Electron Device Letters), and +0.12 V for 0.56 nm of its oxide (Zheng et al., IEEE Transactions on Electron Devices, 2022). No measured shift was compared for Eu.", "limits": "There is no silicon channel, gate metal or fixed charge, and the layer was put at the interface by hand. The potentials have no explicit long-range electrostatics. PET-MAD's energies favour large dipoles more than r²SCAN's do, so it probably exaggerates differences between layers. The slab's free faces can set its gap. The melt's height is fixed by an assumed volume for each oxide, which the added thickness mostly repeats.", "note": "This is one small glass. Its step scatters from glass to glass by 0.6 to 1.2 V, depending on the layer, so only the mean of many is a prediction. A state's shares are of its weight inside VASP's PAW spheres, and another division would give other shares.", "zero_of_the_shifts": "The blank only adds HfO₂ to HfO₂, which should shift nothing, yet its vacuum step lies 0.26 ± 0.05 V from that of the stack with no layer, for an unknown cause. So the zero of these shifts is unsure by about that much, and those from the blank were mostly more negative than the measured ones. This layer's mean shift is negative from the blank and positive from the stack with no layer, so the calculation doesn't show which way it moves a threshold.", "threshold_shift_of_all_cells_V": {"mean": -0.202, "standard_error": 0.072, "cells": 128, "mean_from_the_stack_with_no_layer": 0.062}, "r2SCAN": {"vacuum_step_hafnia_less_silica_eV": -1.122, "slab_gap_eV": 4.365, "highest_filled_state_shares": {"O": 0.93, "Si": 0.0, "Hf": 0.05, "Al": 0.0, "Eu": 0.02}, "lowest_empty_state_shares": {"O": 0.14, "Si": 0.0, "Hf": 0.86, "Al": 0.0, "Eu": 0.0}, "threshold_shift_V": 0.156, "largest_force_left_eV_per_angstrom": 0.534, "dopants": {"Al": {"effective_coordination_number": 4.13, "oxygen_bond_angstrom": 1.773, "share_of_its_oxygens_on_Si": 0.08, "share_of_its_oxygens_on_Hf": 0.85}, "Eu": {"effective_coordination_number": 5.08, "oxygen_bond_angstrom": 2.297, "share_of_its_oxygens_on_Si": 0.25, "share_of_its_oxygens_on_Hf": 0.7}}, "Si_O_Si_bridges": 44, "oxygens_on_one_Si": 8, "O_O_bonds": 0}, "HSE06_on_that_structure": {"slab_gap_eV": 5.482}, "structure_from_the_learned_potentials": {"cell_angstrom": [10.5, 10.5, 29.0], "elements": "O Si Si Si O O O Si O O O O O O O Si O O Si Si O O Si O O Si O O Si O Si O Si O Si O O O Si O O O O O Si Si O O O Si O O O O Si O O Si O O O O O Si O Si O Si Si Si O O O O Hf O O O Hf Hf O Hf O Hf Hf O O Hf O O O O Hf O O O O Hf Hf O O O Hf O O Hf O O O O Hf O Hf Hf O O Hf Hf Hf O O O O O O O O O Hf O O Hf Hf Hf Hf O O O O Hf O O O O Al Eu O O O O Eu O O Al O O Eu O Al O Eu O Al O", "tags": "00010101100101010011101101110001011110000001000010010101011110101100010112121211111222221212111212222222112122211212121121221211112122121122211111111111111111111111", "positions_angstrom": [[7.743, 0.365, 5.617], [9.655, 6.299, 8.236], [7.18, 1.645, 6.492], [8.582, 7.067, 11.051], [1.966, 5.513, 5.82], [2.74, 4.076, 9.713], [10.245, 7.582, 7.451], [2.654, 9.496, 10.335], [2.292, 0.54, 10.842], [6.762, 8.245, 5.423], [7.498, 1.3, 8.07], [10.269, 0.516, 11.033], [8.402, 5.485, 7.586], [6.525, 9.247, 12.338], [0.429, 5.288, 8.158], [10.176, 0.37, 12.662], [3.124, 0.401, 6.844], [3.268, 7.054, 7.582], [1.441, 8.405, 12.738], [1.984, 3.812, 11.12], [7.003, 6.996, 10.775], [9.973, 4.476, 5.866], [5.527, 6.46, 11.187], [4.813, 7.495, 12.322], [5.882, 6.712, 7.41], [0.113, 5.651, 12.824], [8.906, 8.604, 11.452], [7.367, 10.314, 10.17], [1.796, 0.036, 7.714], [5.55, 1.588, 6.293], [4.544, 6.226, 8.168], [1.687, 8.456, 11.121], [3.195, 3.532, 8.26], [9.36, 6.749, 9.706], [0.741, 1.964, 15.199], [7.205, 2.896, 16.224], [1.156, 5.058, 11.727], [1.057, 1.199, 8.608], [6.973, 10.341, 8.619], [4.412, 6.795, 5.284], [4.245, 4.676, 7.786], [9.366, 8.758, 5.432], [4.045, 2.17, 8.369], [5.709, 5.105, 11.985], [7.913, 9.271, 6.012], [8.308, 4.665, 6.188], [7.144, 5.593, 5.385], [2.264, 9.379, 8.759], [2.992, 3.144, 12.15], [2.872, 6.86, 6.004], [5.365, 10.351, 8.261], [4.688, 6.428, 9.787], [7.734, 9.245, 7.661], [4.206, 9.37, 10.766], [6.051, 6.814, 5.798], [0.779, 2.788, 10.702], [7.751, 3.126, 6.162], [7.832, 9.783, 11.625], [0.334, 9.497, 13.167], [5.157, 8.133, 15.273], [10.182, 4.752, 14.06], [1.903, 3.441, 7.248], [9.18, 6.088, 12.162], [0.908, 4.65, 6.725], [0.938, 6.986, 13.286], [4.884, 9.218, 12.261], [0.64, 10.018, 6.743], [0.274, 8.526, 6.252], [4.538, 0.976, 7.411], [0.947, 1.289, 10.226], [1.712, 7.989, 5.614], [8.51, 0.339, 12.756], [8.5, 5.023, 16.939], [2.124, 5.77, 21.895], [9.926, 2.415, 19.62], [10.097, 2.275, 21.688], [2.469, 6.982, 15.779], [2.125, 9.271, 21.898], [4.442, 2.267, 19.639], [4.747, 5.696, 19.44], [7.358, 7.756, 16.994], [9.988, 5.803, 19.575], [9.778, 2.451, 15.579], [3.591, 9.269, 23.295], [6.255, 0.526, 22.194], [7.37, 2.278, 21.896], [4.842, 5.776, 21.711], [6.255, 7.524, 22.194], [0.532, 1.459, 13.543], [4.886, 0.523, 23.668], [0.726, 4.036, 20.144], [7.701, 4.026, 23.712], [10.022, 9.116, 19.562], [6.023, 4.007, 19.976], [0.774, 5.628, 18.082], [7.368, 9.276, 21.899], [0.609, 9.294, 17.956], [3.59, 2.269, 23.296], [8.847, 2.274, 23.276], [10.14, 7.525, 23.643], [7.699, 0.527, 23.711], [10.096, 5.774, 21.688], [3.59, 5.77, 23.293], [4.842, 9.275, 21.712], [0.741, 7.514, 20.067], [1.814, 0.522, 18.021], [2.442, 7.519, 23.712], [0.424, 0.525, 19.921], [2.443, 4.02, 23.711], [4.886, 7.521, 23.669], [1.011, 0.52, 22.176], [0.688, 2.446, 18.132], [3.772, 7.108, 14.443], [1.011, 4.019, 22.174], [5.695, 2.27, 18.068], [2.442, 0.519, 23.716], [7.254, 3.738, 18.142], [8.847, 5.773, 23.276], [2.01, 4.035, 18.549], [3.438, 4.054, 19.996], [10.141, 4.021, 23.644], [6.122, 7.441, 19.999], [10.138, 0.524, 23.644], [4.886, 4.023, 23.67], [8.16, 9.71, 18.981], [4.843, 2.276, 21.713], [5.776, 9.231, 18.121], [4.692, 0.077, 13.124], [4.328, 9.339, 19.56], [3.445, 5.28, 17.787], [2.125, 2.268, 21.898], [6.881, 0.61, 18.15], [1.01, 7.521, 22.174], [8.846, 9.274, 23.276], [8.61, 4.021, 15.11], [7.37, 5.775, 21.897], [6.807, 0.005, 16.164], [8.317, 1.885, 18.594], [7.701, 7.524, 23.71], [6.255, 4.025, 22.194], [10.096, 9.274, 21.688], [4.552, 5.202, 14.482], [3.234, 0.611, 19.777], [5.855, 0.532, 19.999], [6.109, 4.795, 13.645], [3.062, 1.516, 13.415], [4.657, 2.231, 14.71], [2.002, 2.987, 15.052], [3.178, 9.523, 17.861], [7.236, 3.39, 13.666], [3.873, 3.708, 15.98], [3.151, 2.436, 17.869], [2.883, 8.715, 13.396], [7.17, 6.116, 16.495], [8.794, 7.342, 19.274], [3.6, 7.434, 19.48], [2.101, 7.486, 17.783], [7.164, 5.686, 14.805], [6.152, 8.905, 16.387], [8.766, 4.181, 19.5], [6.567, 1.453, 14.479], [6.063, 5.438, 17.752], [7.266, 8.121, 18.807], [1.37, 0.73, 16.042]]}, "structure_after_r2SCAN": {"cell_angstrom": [10.5, 10.5, 29.0], "elements": "O Si Si Si O O O Si O O O O O O O Si O O Si Si O O Si O O Si O O Si O Si O Si O Si O O O Si O O O O O Si Si O O O Si O O O O Si O O Si O O O O O Si O Si O Si Si Si O O O O Hf O O O Hf Hf O Hf O Hf Hf O O Hf O O O O Hf O O O O Hf Hf O O O Hf O O Hf O O O O Hf O Hf Hf O O Hf Hf Hf O O O O O O O O O Hf O O Hf Hf Hf Hf O O O O Hf O O O O Al Eu O O O O Eu O O Al O O Eu O Al O Eu O Al O", "tags": "00010101100101010011101101110001011110000001000010010101011110101100010112121211111222221212111212222222112122211212121121221211112122121122211111111111111111111111", "positions_angstrom": [[7.743, 0.365, 5.617], [9.655, 6.299, 8.236], [7.18, 1.645, 6.492], [8.43, 6.84, 10.998], [1.966, 5.513, 5.82], [2.674, 4.026, 9.731], [10.245, 7.582, 7.451], [2.457, 9.356, 10.354], [2.089, 0.392, 10.905], [6.762, 8.245, 5.423], [7.498, 1.3, 8.07], [10.065, 0.468, 10.916], [8.402, 5.485, 7.586], [6.275, 9.218, 12.322], [0.429, 5.288, 8.158], [9.967, 0.293, 12.543], [3.124, 0.401, 6.844], [3.268, 7.054, 7.582], [1.083, 8.172, 12.584], [1.907, 3.696, 11.135], [6.862, 6.829, 10.684], [9.973, 4.476, 5.866], [5.415, 6.276, 11.149], [4.731, 7.246, 12.335], [5.882, 6.712, 7.41], [-0.223, 5.386, 12.779], [8.68, 8.32, 11.648], [7.341, 10.137, 10.157], [1.796, 0.036, 7.714], [5.55, 1.588, 6.293], [4.544, 6.226, 8.168], [1.385, 8.303, 10.973], [3.195, 3.532, 8.26], [9.318, 6.847, 9.666], [0.349, 1.758, 15.135], [6.698, 2.598, 16.101], [1.097, 4.889, 11.914], [1.057, 1.199, 8.608], [6.973, 10.341, 8.619], [4.412, 6.795, 5.284], [4.245, 4.676, 7.786], [9.366, 8.758, 5.432], [4.045, 2.17, 8.369], [5.551, 4.87, 11.852], [7.913, 9.271, 6.012], [8.308, 4.665, 6.188], [7.144, 5.593, 5.385], [2.264, 9.379, 8.759], [2.89, 2.934, 12.12], [2.872, 6.86, 6.004], [5.365, 10.351, 8.261], [4.566, 6.385, 9.775], [7.734, 9.245, 7.661], [3.98, 9.156, 10.828], [6.051, 6.814, 5.798], [0.669, 2.725, 10.68], [7.751, 3.126, 6.162], [7.654, 9.565, 11.632], [0.295, 9.513, 13.04], [4.636, 7.662, 15.192], [9.775, 4.55, 14.042], [1.903, 3.441, 7.248], [8.918, 5.584, 11.87], [0.908, 4.65, 6.725], [0.228, 6.923, 13.109], [4.65, 8.93, 12.305], [0.64, 10.018, 6.743], [0.274, 8.526, 6.252], [4.538, 0.976, 7.411], [0.822, 1.222, 10.209], [1.712, 7.989, 5.614], [8.334, 0.151, 12.699], [7.903, 4.673, 16.977], [1.32, 5.278, 21.725], [9.244, 1.912, 19.471], [9.293, 1.782, 21.519], [1.984, 6.409, 15.519], [1.321, 8.778, 21.728], [3.724, 1.812, 19.461], [3.991, 5.238, 19.315], [6.711, 7.311, 16.951], [9.246, 5.308, 19.377], [9.354, 2.187, 15.499], [2.786, 8.777, 23.126], [5.451, 0.034, 22.024], [6.566, 1.785, 21.726], [4.038, 5.283, 21.542], [5.451, 7.032, 22.024], [0.189, 1.437, 13.444], [4.081, 0.031, 23.498], [0.005, 3.551, 19.962], [6.897, 3.534, 23.542], [9.322, 8.63, 19.404], [5.272, 3.546, 19.809], [0.052, 5.119, 17.903], [6.563, 8.783, 21.729], [-0.1, 8.881, 17.786], [2.786, 1.776, 23.126], [8.043, 1.782, 23.106], [9.335, 7.032, 23.473], [6.895, 0.035, 23.541], [9.292, 5.281, 21.519], [2.785, 5.277, 23.124], [4.038, 8.782, 21.543], [-0.008, 7.013, 19.896], [1.14, 0.047, 17.859], [1.638, 7.026, 23.542], [-0.311, 0.032, 19.806], [1.638, 3.527, 23.542], [4.082, 7.028, 23.499], [0.206, 0.027, 22.007], [0.028, 1.923, 18.004], [3.362, 6.595, 14.276], [0.206, 3.527, 22.004], [5.044, 1.837, 17.888], [1.638, 0.026, 23.547], [6.611, 3.296, 18.04], [8.043, 5.281, 23.106], [1.302, 3.551, 18.372], [2.698, 3.578, 19.848], [9.337, 3.529, 23.475], [5.38, 6.926, 19.842], [9.334, 0.032, 23.474], [4.082, 3.53, 23.5], [7.446, 9.251, 18.932], [4.039, 1.784, 21.543], [5.081, 8.786, 18.01], [4.291, -0.376, 13.321], [3.576, 8.882, 19.386], [2.721, 4.873, 17.715], [1.321, 1.776, 21.728], [6.197, 0.15, 18.093], [0.206, 7.028, 22.004], [8.042, 8.781, 23.106], [8.204, 3.74, 15.071], [6.565, 5.282, 21.727], [6.251, -0.419, 16.127], [7.636, 1.426, 18.443], [6.896, 7.032, 23.541], [5.451, 3.533, 22.025], [9.291, 8.782, 21.519], [4.26, 4.773, 14.333], [2.493, 0.141, 19.596], [5.091, 0.08, 19.854], [5.813, 4.442, 13.511], [2.697, 1.226, 13.376], [4.315, 1.893, 14.63], [1.644, 2.734, 15.127], [2.493, 9.058, 17.667], [6.945, 3.059, 13.579], [3.663, 3.368, 16.05], [2.51, 1.988, 17.768], [2.55, 8.155, 13.23], [6.552, 5.689, 16.405], [8.071, 6.874, 19.185], [2.871, 6.988, 19.324], [1.414, 6.973, 17.524], [6.81, 5.366, 14.702], [5.568, 8.488, 16.303], [8.058, 3.666, 19.43], [6.219, 1.033, 14.372], [5.325, 4.899, 17.49], [6.556, 7.668, 18.733], [0.855, 0.401, 15.873]]}, "run_times": ["melt and quench of 2 cells with the learned potential PET-MAD, 64 runs (164 atoms): 2,429 to 6,359 s each on 4 vCPUs (AMD EPYC, Intel Xeon).", "r²SCAN relaxation in VASP, 128 runs (164 atoms): 1,006 to 4,947 s each on 16 vCPUs (AMD EPYC, Intel Xeon).", "HSE06 single point in VASP, 4 runs (164 atoms): 1,212 to 1,855 s each on 16 vCPUs (AMD EPYC)."]}